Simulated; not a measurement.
{"formula": "AgCr4SnSe8", "space_group": "F-43m", "property": "lattice thermal conductivity", "of": {"temperature_K": 300}, "method": {"name": "the phonons' Boltzmann equation with three-phonon, four-phonon and isotope scattering but none by electrons or spins, and wave-like tunnelling between branches, on forces from r²SCAN", "program": "The DFT code, phono3py 4.13 and FourPhonon 1.3, with our own scripts for the force constants", "known_error": "In our test on six metals, against the lattice's part in published calculations that have the electrons' scattering, three came within 15% and three were about 2 to 4 times too high, and four carbides and nitrides that we checked for their high values were 4 to 9 times too high."}, "notes": ["The crystal is taken as perfectly ordered, and any mixing of its elements on one kind of site, as in a solid solution, would usually lower the conductivity, and greatly if their masses differ widely.", "The conductivity is a mean over directions, for the perfect lattice as it is at 0 K, whether or not that survives to this temperature.", "The force constants were fitted to the forces in 56 randomly displaced supercells, without the long-range forces of Born charges, which need a gap.", "The forces are those of the ferromagnetic state that was calculated, at 0 K. Heat that the spins carry is left out, and so is their scattering of phonons. That scattering would lower the lattice's part, above all where the spins are disordered.", "In r²SCAN the crystal has no gap, or one of under 0.1 eV. Heat that electrons carry, which is most of a good metal's, is left out, and so is their scattering of phonons. In our test, InAs, InSb and black phosphorus, whose calculated gaps are under 0.1 eV, came within 13% of their measured conductivities. Cu, TiC and θ-TaN came within 15% of the lattice's part in published calculations that have that scattering, but W was 4 times as high. Al was about 2 to 3.5 times as high as published even without it. TiN, HfN, TaC and NbC, which were checked for their high values, were 4 to 9 times as high as published lattice parts.", "The strongest bonds set the cubic forces' share, which says little of a loosely held atom.", "The carriers' medians are weighted by the heat that each mode carries, and that of the free path needn't be the product of the other two. These medians follow whichever modes still carry the heat, so more scattering can raise them.", "Branches are counted from the lowest at each wavevector.", "The phonons' mesh has 729 wavevectors, and a listed mode's share of the heat is that of all its equivalent wavevectors together. The modes nearest Γ also stand for the longer waves that the mesh misses, so their shares, and those of the lowest frequencies, depend on the mesh.", "Tunnelling between branches is in the conductivity, and is left out of the shares of the heat and of the medians.", "An element's sites are numbered in the order in which the structure lists them.", "The heat capacity and the diffusivity too are the vibrations' alone.", "The supercells' electrons are smeared by 0.2 eV, which weakens any anomaly that comes from the Fermi surface.", "Wavevectors q are in the reciprocal axes of the conventional cell.", "The values leave out spin–orbit coupling.", "The remaining notes are on the crystal's structure and ground state.", "Without a U, r²SCAN can turn an insulating sulfide or selenide with moments into a metal, as r²SCAN did GaV₄S₈ in our tests, though most such metals had no gap in HSE06 either.", "r²SCAN can give a metal moments that are too large, or that the real one lacks, and can choose the wrong order."], "caution": "Some of these results are doubtful; see the notes after them.", "structure": {"cell": {"a": 10.845}, "sites": [["Ag", "4a", 0, 0, 0], ["Cr", "16e", 0.6296, 0.6296, 0.6296], ["Sn", "4c", 0.25, 0.25, 0.25], ["Se", "16e", 0.3917, 0.3917, 0.3917], ["Se", "16e", 0.8612, 0.8612, 0.8612]], "relaxed_in": "r²SCAN", "starting_structure": "a guess, made by putting other elements into another crystal's structure, and relaxing or resizing it with learned potentials"}, "values": {"conductivity_W_per_m_K": 3.6, "isotopically_pure_conductivity_W_per_m_K": 3.6, "conductivity_in_100_nm_grains_W_per_m_K": 2.2, "frequency_below_which_heat_is_carried_in_100_nm_grains_cm-1": {"50%": 45, "90%": 119}, "percent_of_heat_by_the_lowest_three_branches_in_100_nm_grains": 69, "lattice_thermal_diffusivity_mm2_per_s": 2.1, "isochoric_heat_capacity_MJ_per_m3_K": 1.72, "heat_carriers": {"median_free_path_nm": 59, "median_speed_km_per_s": 1.8, "median_lifetime_ps": 24, "percent_of_heat_capacity_that_carries_half_the_heat": 0.81}, "frequency_below_which_heat_is_carried_cm-1": {"50%": 36, "90%": 101}, "percent_of_heat_by_frequency_cm-1": {"0 to 20": 16, "20 to 40": 40, "40 to 60": 23, "60 to 80": 3, "80 to 100": 6, "100 to 120": 4, "120 to 140": 4, "over 140": 2}, "percent_of_heat_by_branch": {"1": 26, "2": 28, "3": 27, "4": 1, "5": 1, "6": 0, "7 to 42": 17}, "modes_that_carry_the_most_heat": [{"branch": 3, "at": "q = (1/9, 1/9, 1/9)", "equivalent_wavevectors": 8, "frequency_cm-1": 25, "speed_km_per_s": 4.2, "lifetime_ps": 60, "percent_of_heat": 8.0}, {"branch": 2, "at": "q = (1/9, 1/9, 1/9)", "equivalent_wavevectors": 8, "frequency_cm-1": 11, "speed_km_per_s": 1.8, "lifetime_ps": 200, "percent_of_heat": 5.0}, {"branch": 1, "at": "q = (1/9, 1/9, 1/9)", "equivalent_wavevectors": 8, "frequency_cm-1": 11, "speed_km_per_s": 1.8, "lifetime_ps": 200, "percent_of_heat": 5.0}, {"branch": 3, "at": "q = (1/3, 1/9, 1/9)", "equivalent_wavevectors": 24, "frequency_cm-1": 45, "speed_km_per_s": 3.6, "lifetime_ps": 24, "percent_of_heat": 5.0}, {"branch": 3, "at": "q = (2/9, 0, 0)", "equivalent_wavevectors": 6, "frequency_cm-1": 27, "speed_km_per_s": 3.8, "lifetime_ps": 58, "percent_of_heat": 4.5}, {"branch": 3, "at": "q = (2/9, 2/9, 0)", "equivalent_wavevectors": 12, "frequency_cm-1": 40, "speed_km_per_s": 3.8, "lifetime_ps": 27, "percent_of_heat": 3.3}, {"branch": 2, "at": "q = (1/3, 1/9, 1/9)", "equivalent_wavevectors": 24, "frequency_cm-1": 23, "speed_km_per_s": 2.0, "lifetime_ps": 43, "percent_of_heat": 2.6}, {"branch": 1, "at": "q = (1/3, 1/9, 1/9)", "equivalent_wavevectors": 24, "frequency_cm-1": 22, "speed_km_per_s": 2.1, "lifetime_ps": 38, "percent_of_heat": 2.6}], "heat_capacity_weighted_anharmonic_linewidth_percent_of_frequency": 1.3, "cubic_forces_at_classical_thermal_displacements_percent_of_harmonic": 19, "four_phonon_percent_of_heat_carrying_phonons_scattering": 7, "tunnelling_percent_of_conductivity": 5}, "ground_state": {"method": "r²SCAN", "program": "dft", "energy_above_hull_meV_per_atom": 5, "magnetic_order": "ferromagnetic"}, "notes_on_the_results": {"notes": ["Its phonons live so long that scattering by electrons, which is left out, may well dominate. So the conductivity may be several times too high, and fall too fast with temperature.", "The conductivity would be 7% higher without four-phonon scattering, and unchanged in the relaxation-time approximation.", "Our own correction for the longest sound waves, which phono3py's mesh samples poorly, gives 13% of the conductivity.", "The grains' walls are taken to scatter every phonon. The conductivity in grains includes 0.15 W/(m K) of tunnelling, which was calculated again with the walls' scattering added to the modes' widths.", "Tunnelling isn't calculated again for the mean values without four-phonon scattering and with one isotope of each element, but is held at 0.16 W/(m K).", "By the fitted force constants, the lowest optical mode at Γ is 74 cm⁻¹, with 67% of its kinetic energy on Ag and 27% on Se (14% on Se2 and 12% on Se1); and the lowest mode of the waves that double the cell, at L, is 39 cm⁻¹, moving the atoms mostly across the wavevector, with 59% of its kinetic energy on Se (31% on Se2 and 28% on Se1), 19% on Cr and 13% on Ag. Under 40 cm⁻¹ the fit can be off by tens of cm⁻¹, and can hide a weak instability. A mode can be low because its atoms are heavy, so these shares needn't show which atom is held most loosely.", "A separate calculation of its harmonic spectrum, by frozen waves, found no imaginary mode at its own wavevectors."]}, "run_times": {"this_property": ["Drawing of randomly displaced supercells: 1 s on 4 vCPUs (AMD EPYC).", "r²SCAN single point, 60 runs (spin-polarised): from 59 s (42 atoms, 24 k-points) to 2.8 min (70 atoms, 30 k-points) on 16 vCPUs (AMD EPYC), summing to 99 min.", "phono3py and FourPhonon, phonon Boltzmann transport with three-phonon scattering and randomly sampled four-phonon processes, after a fit of force constants to given forces (14 atoms, 729 three-phonon q-points): 1.8 min on 16 vCPUs (AMD EPYC).", "Together these used 27 vCPU-hours."]}}